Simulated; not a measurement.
{"formula": "CuRhF5", "space_group": "C2/c", "property": "band gap", "method": {"name": "HSE06, without phonons or spin–orbit coupling", "program": "dft", "known_error": "In our tests on 44 magnetic insulators of 3d metals, HSE06 missed the measured gap, mostly an edge of absorption, by 0.7 eV on average, and was usually too wide."}, "notes": ["Whether the gap is direct is judged in the zone of the magnetic cell, which is twice as large as the crystal's primitive cell and folds its bands.", "Excitations within a partly filled d shell can absorb light far below this gap.", "The remaining notes are on the crystal's structure and ground state.", "r²SCAN+rVV10 can choose the wrong magnetic order, or give one to a crystal that really has none."], "caution": "The crystal's structure or ground state is in some doubt; see the notes after the results.", "values": {"band_gap_eV": 3.35, "gap_type": "direct", "least_direct_gap_eV": 3.35, "sizes_of_the_largest_moments_within_atomic_spheres_μB": {"Cu": 0.82}}, "structure": {"cell": {"a": 5.662, "b": 8.948, "c": 7.121, "beta": 105.27}, "sites": [["Cu", "4e", 0, 0.4633, 0.25], ["Rh", "4a", 0, 0, 0], ["F", "4e", 0, 0.0952, 0.25], ["F", "8f", 0.1728, 0.4035, 0.952], ["F", "8f", 0.2204, 0.1583, 0.6419]], "relaxed_in": "r²SCAN+rVV10", "starting_structure": "a calculated one from the Alexandria database"}, "ground_state": {"method": "r²SCAN+rVV10", "program": "dft", "energy_above_hull_meV_per_atom": 135, "band_gap_eV": 0.72, "magnetic_order": "antiferromagnetic", "kind_of_order_is_decided_in_this_method": false}, "notes_on_the_results": {"notes": ["The remaining notes are on the crystal's structure and ground state.", "The magnetic order is undecided, since the lowest states are too close to rank with confidence.", "The gap depends on the order: in r²SCAN+rVV10 and on the same k-points, another state, with a net moment of 1.0 μB per formula unit, has a gap that is 0.05 eV narrower."]}, "run_times": {"this_property": ["HSE06 single point with band energies (28 atoms, 24 k-points, bands at 7 k-points, spin-polarised): 1.9 min on 16 vCPUs (AMD EPYC)."]}}